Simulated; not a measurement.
{"formula": "Ba2Au4InAl3", "space_group": "P-4m2", "property": "orbital make-up of the electronic states", "method": {"name": "r²SCAN, with Löwdin's projections of the states", "program": "our DFT code", "known_error": "In our tests on 61 crystals, our DFT code and VASP agreed within 0.05 eV on a centre and 1 point on a share nine times in ten, but another choice of orbitals often changes a share by 10 to 60% of itself, and typically moves a centre by 0.1 eV, or by 0.3 for an early metal's d and 0.7 for a metal's p."}, "notes": ["Our DFT code projects the states on free atoms' orbitals, made orthogonal by Löwdin's method, and our own script averages over energy, so counts and shares are approximate.", "A shell's centre is the mean energy of the middle 80% of its filled states, over all its element's atoms, and its marks are the means around their 10% and 90% points. Its count includes its share of the bonds, so a formally empty shell has one too.", "Energies are from the Fermi level, and states are counted down to −12 eV, or −17 for Ba 5p, In 5s, In 5p and Al 3p. A shell may have gaps between its marks, so its centre is a mean and needn't be a level. Weight in a distant band can pull a mark far out, and the centre too.", "Densities of states are of both spins, and are converged to about 5%, except beside narrow peaks and in dips. Those at the Fermi level are averaged over about 0.1 eV, so beside a steep edge they take in its tail.", "The rest of the states lies in shells that aren't named, such as most elements' outer s, or in no orbital, as between the atoms. Most metals' empty p shells aren't projected on, so their neighbours' counts and shares take in part of that weight.", "The empty d shell of Ba is projected on for the shares, and not for the counts.", "The d shell of Ba is wide enough to take in part of the neighbours' states, so its weight at the Fermi level can be too high.", "These states are calculated without spin–orbit coupling, which would split Au 5d, Ba 5p and In 5p."], "values": {"filled_shells": {"Ba 5p": {"electrons_per_atom": 6.0, "centre_eV": -13.48, "lower_mark_eV": -13.6, "upper_mark_eV": -12.5}, "Au 5d": {"electrons_per_atom": 9.6, "centre_eV": -5.04, "lower_mark_eV": -6.0, "upper_mark_eV": -4.1}, "In 5s": {"electrons_per_atom": 1.4, "centre_eV": -5.46, "lower_mark_eV": -8.0, "upper_mark_eV": -1.7}, "In 5p": {"electrons_per_atom": 2.4, "centre_eV": -2.81, "lower_mark_eV": -7.3, "upper_mark_eV": -0.2}, "Al 3p": {"electrons_per_atom": 2.4, "centre_eV": -2.86, "lower_mark_eV": -7.1, "upper_mark_eV": -0.3}}, "states_at_the_fermi_level_per_eV_per_atom": 0.58, "mean_states_per_eV_per_atom_in_ranges_from_the_fermi_level": {"−1.5 to 0 eV": 0.45, "−0.3 to 0 eV": 0.59, "0 to 0.3 eV": 0.52, "0 to 1.5 eV": 0.43}, "shares_at_the_fermi_level_percent": {"Al 3p": 41, "Ba 5d": 27, "In 5p": 11, "Au 5d": 7, "In 5s": 1, "the rest": 14}, "states_at_the_fermi_level_per_eV_per_atom_of_its_element": {"Ba 5d": 0.77, "Au 5d": 0.097, "In 5s": 0.033, "In 5p": 0.61, "Al 3p": 0.79}}, "structure": {"cell": {"a": 4.728, "c": 10.551}, "sites": [["Ba", "2g", 0, 0.5, 0.2451], ["Au", "1a", 0, 0, 0], ["Au", "1b", 0.5, 0.5, 0], ["Au", "2g", 0, 0.5, 0.6396], ["In", "1c", 0.5, 0.5, 0.5], ["Al", "1d", 0, 0, 0.5], ["Al", "2g", 0, 0.5, 0.8874]], "relaxed_in": "r²SCAN", "starting_structure": "a calculated one from the Alexandria database"}, "ground_state": {"method": "r²SCAN", "program": "our DFT code", "energy_above_hull_meV_per_atom": 62, "magnetic_order": "none"}, "notes_on_the_results": {"notes": ["Within 1.5 eV of the Fermi level the density of states, per eV and atom and averaged over about 0.1 eV, is highest (0.60) at −0.10 eV. Within 1.5 eV of the Fermi level it is lowest (0.28) at the lower end of that range."]}, "run_times": {"this_property": ["Our DFT code, r²SCAN single point with density of states, 2 runs (10 atoms, 256 k-points, 1,372-point k-mesh for the density of states): 36 to 37 s each on 16 vCPUs (AMD EPYC).", "Of these, the runs added for the analysis of the shells (methods run: r²SCAN) used 9.6 vCPU-minutes.", "Of these, the runs added for the analysis of the Fermi level (methods run: r²SCAN) used 9.9 vCPU-minutes.", "A calculation may also rest on runs that weren't added for it."]}}